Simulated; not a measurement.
{"formula": "CrRhIr6", "space_group": "P4/mmm", "property": "electric field gradients and quadrupole couplings", "method": {"name": "r²SCAN", "program": "dft", "known_error": "These runs use the DFT code's usual PAW data, as the ground state did."}, "notes": ["The gradients are for atoms at rest. Vzz is the tensor's principal value of largest size. A coupling is the size of eQVzz/h, for the isotope's tabulated quadrupole moment Q (Stone, IAEA, INDC(NDS)-0833, 2021). A site's number counts its element's sites in the structure's order.", "Spin–orbit coupling is left out, which can move the gradients at and beside Ir. In our tests it moved some heavy elements' by next to nothing, and Bi's in Bi₂Se₃ by over half.", "The gradients are those of the magnetic state, whose order, uneven filling of the orbitals or slight distortion can give a site a gradient or an asymmetry that the structure's symmetry forbids. Where it makes a site's atoms differ, the largest is given. An NQR line leaves out the hyperfine field of that order, which would split it.", "The remaining notes are on the crystal's structure and ground state.", "r²SCAN puts the magnetic metals Cr, Fe and Co too low in energy beside many of their compounds, so one that has been made can seem unstable, most of all where that element is among its competing phases.", "r²SCAN can give a metal moments that are too large, or that the real one lacks, and can choose the wrong order."], "caution": "Some of these results are doubtful; see the notes after them.", "structure": {"cell": {"a": 3.819, "c": 7.647}, "sites": [["Cr", "1a", 0, 0, 0], ["Rh", "1b", 0, 0, 0.5], ["Ir", "1c", 0.5, 0.5, 0], ["Ir", "1d", 0.5, 0.5, 0.5], ["Ir", "4i", 0, 0.5, 0.2473]], "relaxed_in": "r²SCAN", "starting_structure": "a calculated one from the Alexandria database"}, "values": {"sites": {"Cr": {"Vzz_1e21_V_per_m2": -0.87, "asymmetry": 0.0, "isotope": "53Cr", "quadrupole_coupling_size_MHz": 3.15, "highest_NQR_line_MHz": 1.57}, "Rh": {"Vzz_1e21_V_per_m2": 0.6, "asymmetry": 0.0}, "Ir1": {"Vzz_1e21_V_per_m2": -7.54, "asymmetry": 0.0, "Vzz_axis": "along c", "isotope": "191Ir", "quadrupole_coupling_size_MHz": 149, "highest_NQR_line_MHz": 74.4}, "Ir2": {"Vzz_1e21_V_per_m2": 0.75, "asymmetry": 0.0, "Vzz_axis": "along c", "isotope": "191Ir", "quadrupole_coupling_size_MHz": 14.9, "highest_NQR_line_MHz": 7.43}, "Ir3": {"Vzz_1e21_V_per_m2": -2.87, "asymmetry": 0.17, "Vzz_axis": "at right angles to c", "isotope": "191Ir", "quadrupole_coupling_size_MHz": 56.6, "highest_NQR_line_MHz": 28.4}}}, "ground_state": {"method": "r²SCAN", "program": "dft", "energy_above_hull_meV_per_atom": 18, "magnetic_order": "antiferromagnetic"}, "notes_on_the_results": {"notes": ["At Ir2, a coarser mesh of k-points changes the gradient by 12%.", "At Ir3, a coarser mesh of k-points changes the gradient by 14%.", "By Löwdin's projections in the DFT code, Ir1's d orbitals hold 7.85 electrons, and dxy + dx²−y² − (dxz + dyz)/2 − dz² is +0.05, with z along the axis of Vzz; Ir2's d orbitals hold 7.88 electrons, and dxy + dx²−y² − (dxz + dyz)/2 − dz² is +0.03, with z along the axis of Vzz; Ir3's d orbitals hold 7.86 electrons, and dxy + dx²−y² − (dxz + dyz)/2 − dz² is +0.04, with z along the axis of Vzz. These counts move charge from anions to cations, so they compare only between sites with like neighbours, and to about 0.03 electron. A positive imbalance makes Vzz more positive, but uneven p orbitals, which aren't counted, often outweigh it.", "The gradient at Ir1, Ir2 and Ir3 is less sure than the known error says.", "At Cr and Rh, a coarser mesh of k-points may change the gradient by up to a quarter, or by 0.04 × 10²¹ V/m² where it is small."]}, "run_times": {"this_property": ["r²SCAN single point with electric field gradients (16 atoms, 864 k-points, spin-polarised): 84 s on 16 vCPUs (Intel Xeon).", "r²SCAN single point with electric field gradients on a coarser k-mesh as a check (16 atoms, 392 k-points, spin-polarised): 2.4 min on 4 vCPUs (Intel Xeon).", "r²SCAN single point (16 atoms, 392 k-points, spin-polarised): 32 s on 16 vCPUs (AMD EPYC).", "Together these used 41 vCPU-minutes."]}}